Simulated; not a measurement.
{"formula": "Ti3Mn2Cu", "space_group": "P4/mmm", "property": "optical response and colour of a metal", "method": {"name": "r²SCAN", "program": "dft", "known_error": "In our tests on 21 metals, its reflectance near 633 nm missed the measured one by 4 percentage points in the median, but by 19 to 28 in copper, TiN and AuAl₂, and in an earlier test by 38 in VN."}, "notes": ["The spectrum is that of independent particles, without local fields or spin–orbit coupling. The free electrons' damping isn't calculated, but taken as 0.1 eV. The transitions between bands are smeared by 0.1 eV, and their lifetimes, which would smooth peaks and dips, are left out.", "A reflectance is a flat surface's at normal incidence, and the colour is that of its mirror reflection in daylight. They and ε are means over polarisations. The film is free-standing and has that mean ε, and the sunlight is AM1.5G. The sphere is far smaller than the wavelength, and a value for a range is a mean over photon energy. The dip is the lowest clear local minimum from 390 to 750 nm, and its place is only rough.", "These are the figures of the magnetic order that is given, and can change much with that order. The plasma energy and colour can be far off if the moments are false.", "The lowest plasmon is taken as the first energy at which ε₁ rises through zero with an ε₂ under 2, or under 5 if that zero is sharp. The strongest peak of energy loss can lie far higher. Over 8 eV ε₁ often grazes zero, so the plasmon can be many eV wide, and another zero could have counted. Its energy hasn't been tested against measurement.", "The remaining notes are on the crystal's structure and ground state.", "r²SCAN can give a metal moments that are too large, or that the real one lacks, and can choose the wrong order."], "structure": {"cell": {"a": 3.037, "c": 9.39}, "sites": [["Ti", "1a", 0, 0, 0], ["Ti", "2g", 0, 0, 0.3312], ["Mn", "2h", 0.5, 0.5, 0.1648], ["Cu", "1d", 0.5, 0.5, 0.5]], "relaxed_in": "r²SCAN", "starting_structure": "a calculated one from the Open Quantum Materials Database"}, "values": {"unscreened_plasma_energy_of_free_electrons_eV": 4.66, "least_unscreened_plasma_energy_over_polarisations_eV": 3.77, "polarisation_of_plasmon_and_onset": "across c", "lowest_plasmon_eV": 15.79, "interband_onset_eV": null, "reflectance_percent": {"450 nm": 42, "550 nm": 43, "633 nm": 49, "650 nm": 51}, "permittivity_at_633_nm": {"ε1": -0.67, "ε2": 14}, "dip_in_reflectance": {"wavelength_nm": 470, "reflectance_percent": 41}, "interband_ε2": {"0.5 eV": 57, "0.75 eV": 40, "1 eV": 26, "1.25 eV": 22, "1.5 eV": 18, "2 eV": 13, "3 eV": 16, "5 eV": 9.5}, "plasmonic_quality_−ε1/ε2_at_633_nm": 0.05, "colour_CIELAB": {"L*": 72, "a*": 4, "b*": 1, "C*": 5}, "sunlight_absorbed_by_an_opaque_piece_percent": 44, "daylight_through_a_10_nm_film_percent": 33, "width_of_hyperbolic_range_eV": 0.0, "absorption_of_a_small_sphere_in_water_um2_per_um3": {"400 to 700 nm": 15, "700 to 1350 nm": 6.8}, "mean_interband_ε2_from_800_to_2500_nm": 30}, "ground_state": {"method": "r²SCAN", "program": "dft", "energy_above_hull_meV_per_atom": 21, "magnetic_order": "ferrimagnetic"}, "notes_on_the_results": {"notes": ["The free electrons' plasma energy is 4.66 eV (5.0 across c and 3.8 along c). The plasmon is given for light polarised across c, where the crystal conducts best. That polarisation's ε₁ first rises through zero at 2.02 eV, but with an ε₂ of 14 that is too damped to count as a plasmon. The lowest zero that is sharp, or has little loss, is the plasmon at 15.79 eV.", "Up to 8 eV, the mean ε₂ of the transitions between bands has a local peak of 18 at 3.7 eV. For light polarised across c, the ε₂ of the transitions between bands is already over 1 at 0.3 eV, the lowest energy that is looked at, so no onset is given. A clear window, in which it stays under 1 just above the plasmon, is looked for only where the plasmon lies under 5 eV.", "The absorption of a small sphere of it in water has no strong, clear peak between 0.5 and 5 eV, but rises to 54 μm² per μm³ by 5 eV. The sphere's plasmon needs ε₁ near −3.5 and a small ε₂."]}, "run_times": {"this_property": ["r²SCAN single point with independent-particle optics (6 atoms, 1,014 k-points, 53 empty bands, spin-polarised): 24 min on 4 vCPUs (AMD EPYC)."]}}